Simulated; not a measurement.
{"formula": "Ba3PuTi2O9", "space_group": "P-3m1", "property": "effective masses", "method": {"name": "r²SCAN without spin–orbit coupling or phonons, as the bare bands' conductivity masses, averaged over each edge's carriers at 300 K", "program": "The DFT code and BoltzTraP2 26.3.1"}, "notes": ["A carrier's mass is the harmonic mean over directions.", "The distance to the next band is the least at one k-point, among the states within 0.1 eV of the edge.", "The masses are averaged over magnetic domains.", "The moments are held in their order, which a real crystal may have lost at 300 K. Another order, even of nearly the same energy, can halve or double a heavy mass.", "In reality an actinide's 5f bands are much changed by spin–orbit coupling and by correlation, which are left out, so the figures for any edge that is made of them are only a rough guide.", "The remaining notes are on the crystal's structure and ground state.", "A partly filled 5f shell has several states in r²SCAN, and a calculation can end in one that is up to 0.1 eV per atom above the lowest, with another gap and another ranking of the magnetic orders.", "r²SCAN puts the filled 5f levels of plutonium too high and the empty ones too low, so the real gap may be much wider than r²SCAN's, as it was by 1.5 to 2 eV in our tests of three dioxides.", "r²SCAN can choose the wrong magnetic order, or give one to a crystal that really has none."], "caution": "Some of these results are doubtful; see the notes after them.", "values": {"electron_mass_mₑ": 13, "electron_masses_by_direction_mₑ": {"in the ab plane": 15, "along c": 9.8}, "electron_density_of_states_mass_mₑ": 8.2, "effective_density_of_conduction_states_at_300_K_per_cm3": 5.9e+20, "distance_to_the_next_conduction_band_of_its_spin_eV": 0.24, "hole_mass_mₑ": 17, "hole_masses_by_direction_mₑ": {"in the ab plane": 20, "along c": 12}, "hole_density_of_states_mass_mₑ": 8.3, "effective_density_of_valence_states_at_300_K_per_cm3": 6e+20, "distance_to_the_next_valence_band_of_its_spin_eV": 0.02}, "structure": {"cell": {"a": 5.812, "c": 7.206}, "sites": [["Ba", "1a", 0, 0, 0], ["Ba", "2d", "1/3", "2/3", 0.3178], ["Pu", "1b", 0, 0, 0.5], ["Ti", "2d", "1/3", "2/3", 0.8414], ["O", "3e", 0.5, 0, 0], ["O", "6i", 0.1755, 0.8245, 0.683]], "relaxed_in": "r²SCAN", "starting_structure": "a calculated one from the Alexandria database"}, "ground_state": {"method": "r²SCAN", "program": "dft", "energy_above_hull_meV_per_atom": 19, "magnetic_order": "antiferromagnetic"}, "notes_on_the_results": {"notes": ["HSE06 puts a band edge in another valley, so the masses may differ from these.", "The gap of these bands, 1.22 eV, is well under HSE06's, 3.21, so their edges may be other states than the real ones, or have other shapes.", "The magnetic cell is twice as large as the crystal's primitive cell. That folds the bands, so the next band can be the same one, brought from another wavevector.", "The remaining notes are on the crystal's structure and ground state.", "The ground state's moments on plutonium are the spins alone, without the orbital moments that spin–orbit coupling brings. The real moments on plutonium, and their order, may be quite different, or they may vanish."], "on_the_method": {"known_error": "We have no test on magnets or on bands as narrow as its electrons' and holes', whose masses depend strongly on the functional, and whose real carriers often hop as small polarons."}}, "run_times": {"this_property": ["r²SCAN single point with band energies, 5 runs (30 atoms, 144 k-points, spin-polarised): from 82 s (bands at 5 k-points) to 6.6 min (bands at 320 k-points) on 16 vCPUs (Intel Xeon), summing to 16 min.", "BoltzTraP2, band interpolation and Boltzmann transport (30 atoms, 16 bands, 207 irreducible k-points): 5 s on 4 vCPUs (AMD EPYC).", "Together these used 4.3 vCPU-hours."]}}